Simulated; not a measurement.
{"formula": "Rb3Sc2CrS6", "space_group": "C2/m", "property": "relaxed structure and formation energy", "method": {"name": "r²SCAN", "program": "dft", "known_error": "On compounds other than oxides and halides in our tests, it missed measured formation enthalpies by 0.06 eV per atom and volumes by 1.6% on average. Its competing phases and elements may have used any of our builds. Put on one zero, their energies agreed within 0.13 meV per atom in nine of ten, but about one magnetic run in fifty ended in another state."}, "notes": ["A learned potential took the relaxation's first steps, and DFT finished it. No distortion of lower symmetry was looked for, except any that an order of spins or orbitals brings, so the crystal may be unstable against one.", "The hull is built from a list of measured and predicted phases of these elements, in the same method. Most of those were relaxed by a learned potential and then loosely by DFT, which in a few left the potential's cell as it was.", "In our tests the cohesive energies of 22 transition metals missed by 0.4 eV per atom on average, and a compound carries its elements' errors in proportion.", "A label such as Rb1 counts that element's sites, in the structure's order.", "Our list of phases has no other structure of this formula, so none was compared.", "r²SCAN can choose the wrong magnetic order, or give one to a crystal that really has none."], "caution": "Some of these results are doubtful; see the notes after them.", "structure": {"cell": {"a": 6.559, "b": 11.363, "c": 7.861, "beta": 106.19}, "sites": [["Rb", "2a", 0, 0, 0], ["Rb", "4g", 0, 0.33, 0], ["Sc", "4h", 0, 0.1664, 0.5], ["Cr", "2d", 0, 0.5, 0.5], ["S", "4i", 0.2404, 0, 0.6803], ["S", "8j", 0.2196, 0.3401, 0.6788]], "relaxed_in": "r²SCAN", "before_relaxation": {"source": "a calculated one from the Alexandria database", "space_group": "C2/m", "cell": {"a": 6.588, "b": 11.415, "c": 7.874, "beta": 106.22}, "sites": [["Rb", "2a", 0, 0, 0], ["Rb", "4g", 0, 0.3302, 0], ["Sc", "4h", 0, 0.1664, 0.5], ["Cr", "2d", 0, 0.5, 0.5], ["S", "4i", 0.2409, 0, 0.6797], ["S", "8j", 0.219, 0.3405, 0.6782]]}}, "values": {"formation_energy_eV_per_atom": -1.715, "energy_above_hull_meV_per_atom": 20, "cohesive_energy_eV_per_atom": 4.34, "band_gap_eV": 2.01, "gap_is_direct": false, "least_direct_gap_eV": 2.13, "density_g_per_cm3": 3.49, "volume_Å3_per_atom": 23.44, "magnetic_order": "ferromagnetic", "kind_of_order_is_decided_in_this_method": false, "net_moment_μB_per_formula_unit": 3.0, "dimensions_of_bonding": 3, "is_polar": false, "nearest_neighbours_Å": {"Cr–S": 2.49, "Sc–S": 2.61, "Rb–S": 3.24}, "neighbours": {"Rb1": "6 S (4 at 3.24 and 2 at 3.32 Å)", "Rb2": "6 S (2 at 3.24, 2 at 3.25 and 2 at 3.30 Å)", "Sc": "6 S at 2.61 Å [ScS₆ octahedron, angles 82 to 96°]", "Cr": "6 S (4 at 2.49 and 2 at 2.50 Å) [CrS₆ octahedron, angles 87 to 93°]", "S1": "1 Cr at 2.50 Å, 2 Sc at 2.61 Å and 3 Rb (2 at 3.25 and 1 at 3.32 Å)", "S2": "1 Cr at 2.49 Å, 2 Sc at 2.61 Å and 3 Rb (2 at 3.24 and 1 at 3.30 Å)"}, "shortest_distances_of_other_pairs_Å": {"Rb–Rb": 3.75, "Sc–Sc": 3.78, "Sc–Cr": 3.79}, "lowest_mixture_of_other_formulas": [{"formula": "RbScS2", "space_group": "R-3m", "share_of_atoms": 0.667, "formation_energy_eV_per_atom": -1.994}, {"formula": "RbCrS2", "space_group": "R-3m", "share_of_atoms": 0.333, "formation_energy_eV_per_atom": -1.215, "structure_is_by_analogy": true}], "energy_above_that_mixture_meV_per_atom": 20}, "notes_on_the_results": {"notes": ["Another state ties with parallel spins, which are shown by convention.", "Through its 6 S, Sc shares edges with 3 Sc and 3 Cr. Through its 6 S, Cr shares edges with 6 Sc. That count leaves out Rb.", "The formation energy is relative to bcc Rb, hcp Sc (ferromagnetic in r²SCAN, unlike the real metal; the moments lower that metal by about 40 meV per Sc atom), antiferromagnetic bcc Cr and orthorhombic S₈.", "The magnetic order is undecided, since the lowest states are too close to rank with confidence.", "The gap depends on the order: in r²SCAN and on the same k-points, another state, with opposed spins and no net moment, has a gap that is 0.06 eV wider.", "The band gap is indirect, from Γ to the zone-boundary point k = (0, 1, 0). Both edges of the gap belong to the majority spin. The least direct gap within one spin lies at Γ. Here k is in the reciprocal axes of the conventional cell.", "Without a U, the gap in r²SCAN of a compound with moments on an open d shell can be several times too narrow."]}, "run_times": {"relaxation_and_ground_state": ["The learned potential PET-OMat, first guess at the structure, which DFT may not use (12 atoms): 8 s on 4 vCPUs (Intel Xeon).", "r²SCAN single point, 7 runs (12 atoms): from 9 s (40 k-points, light settings) to 25 s (40 k-points, spin-polarised, light settings) on 4 vCPUs (Intel Xeon), summing to 97 s.", "r²SCAN single point, 9 runs (spin-polarised): from 11 s (24 atoms, 20 k-points, light settings) to 25 s (48 atoms, 12 k-points, light settings) on 16 vCPUs (Intel Xeon), summing to 2.2 min.", "r²SCAN relaxation (12 atoms, 40 k-points, spin-polarised, 5 steps): 13 s on 16 vCPUs (Intel Xeon).", "r²SCAN single point with band energies, 3 runs (12 atoms, 160 k-points, spin-polarised): from 9 s (bands at 20 k-points) to 33 s (bands at 108 k-points) on 16 vCPUs, summing to 54 s.", "Together these used 61 vCPU-minutes."]}}